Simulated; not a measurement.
{"formula": "Y5ScMg6", "space_group": "Cmmm", "property": "magnetic moments under pressure", "method": {"name": "r²SCAN, from cells of slightly less and more volume with the shape and atoms relaxed, at 0 K", "program": "dft", "known_error": "In our tests of r²SCAN on three strongly magnetic metals, the net moment's fall with pressure was within 12% of the measured one in two of them, but three times too small in YFe₂, and in 29 crystals whose d ln m/d ln V was 1 or more, another meta-GGA found no magnetic order in half, and typically differed by a factor of two in the rest."}, "caution": "Some of these results are doubtful; see the notes after them.", "values": {"log_moment_slope_with_log_volume": 5.89, "hydrostatic_bulk_modulus_GPa": 44.1}, "structure": {"cell": {"a": 5.338, "b": 16.031, "c": 7.577}, "sites": [["Y", "2a", 0, 0, 0], ["Y", "4i", 0, 0.3303, 0], ["Y", "4j", 0, 0.3343, 0.5], ["Sc", "2d", 0, 0, 0.5], ["Mg", "4l", 0, 0.5, 0.2574], ["Mg", "8n", 0, 0.1629, 0.2568]], "relaxed_in": "r²SCAN", "starting_structure": "a calculated one from the Alexandria database"}, "ground_state": {"method": "r²SCAN", "program": "dft", "energy_above_hull_meV_per_atom": 7, "magnetic_order": "ferromagnetic", "kind_of_order_is_decided_in_this_method": false}, "notes_on_the_results": {"notes": ["With 2% less and more volume (steps of 0.02 in ln V), and the shape and atoms relaxed, in the same magnetic order, the pressure changes by +0.91 and −0.85 GPa, which is a bulk modulus of 44.1 GPa. Each 1% of volume changes a by 0.38%, b by 0.37% and c by 0.25%.", "The integral of the spin density's size, which is 0.14 μB per atom, changes by −10.10% when squeezed and by +13.44% when stretched, so d ln m/d ln V is 5.89. The net moment changes by −0.210 and +0.208 μB per formula unit.", "Its elastic constants didn't settle whether the structure is mechanically stable, and these results are for it with its symmetry kept.", "The remaining notes are on the crystal's structure and ground state.", "The magnetic order is undecided, since the lowest states are too close to rank with confidence. DFT often gives a metal weak moments that the real one lacks, so this one's may not be real."]}, "run_times": {"this_property": ["r²SCAN relaxation in a fixed cell, 8 runs (12 atoms, 270 k-points, spin-polarised): from 49 s (2 steps) to 92 s (3 steps) on 16 vCPUs (AMD EPYC), summing to 9.2 min."]}}